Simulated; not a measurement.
{"formula": "LaYGa6", "space_group": "P-6m2", "property": "Bader charges", "method": {"name": "r²SCAN, with Bader's analysis of the density", "program": "our DFT code", "known_error": "In our tests on over 100 crystals, our DFT code's and VASP's mean charges of an element differed by 0.01 e in the median, and by about 0.3 e at most, in perchlorates, where our DFT code's match a calculation with all the electrons."}, "notes": ["A Bader charge is not an oxidation state: in a salt it's usually smaller, and in an alloy it also counts how the atoms share the space.", "Our own script averages the atoms' charges, and gives any maximum of the density on a bond between two like atoms of a non-metal or metalloid to those atoms.", "Electrons between the atoms, as in an electride, count as an atom's unless the density has a maximum there."], "values": {"mean_charges_e": {"La": 1.35, "Y": 1.62, "Ga": -0.5}, "mean_basin_volumes_Å3": {"La": 22.3, "Y": 17.1, "Ga": 20.7}}, "structure": {"cell": {"a": 6.477, "c": 4.5}, "sites": [["La", "1a", 0, 0, 0], ["Y", "1d", "1/3", "2/3", 0.5], ["Ga", "3j", 0.5236, 0.4764, 0], ["Ga", "3k", 0.8053, 0.1947, 0.5]], "relaxed_in": "r²SCAN", "starting_structure": "a calculated one from the Open Quantum Materials Database"}, "ground_state": {"method": "r²SCAN", "program": "our DFT code", "energy_above_hull_meV_per_atom": 35, "magnetic_order": "none"}, "run_times": {"this_property": ["Our DFT code, r²SCAN single point with Bader charges (8 atoms, 704 k-points): 28 s on 4 vCPUs (AMD EPYC)."]}}